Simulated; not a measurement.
{"formula": "CsNdZnTe3", "space_group": "Cmcm", "property": "band gap", "method": {"name": "HSE06, without phonons or spin–orbit coupling, but for the values that name the coupling", "program": "our DFT code", "known_error": "In our tests on six semiconductors with 4f electrons in the core, HSE06's gap was narrower than the measured one, mostly an edge of absorption, by 0.35 eV on average and by up to 0.6."}, "notes": ["Real 4f levels can lie within the gap, and absorb light below it.", "Coordinates of k are in the reciprocal axes of the conventional cell.", "The remaining notes are on the crystal's structure and ground state.", "Nd is calculated as trivalent, with its 4f electrons held in the core, so their moment and levels are left out. Its PAW file is pslibrary's, regenerated with an added f projector that was set by agreement with VASP.", "The ground state's values with spin–orbit coupling are our DFT code's without it, plus the changes that VASP finds in r²SCAN, since our DFT code can't add it with our PAW files that hold 4f electrons in the core."], "caution": "The crystal's structure or ground state is in some doubt; see the notes after the results.", "structure": {"cell": {"a": 4.471, "b": 16.694, "c": 11.918}, "sites": [["Cs", "4c", 0, 0.2574, 0.25], ["Nd", "4a", 0, 0, 0], ["Zn", "4c", 0, 0.5407, 0.25], ["Te", "4c", 0, 0.9418, 0.25], ["Te", "8f", 0, 0.3736, 0.5635]], "relaxed_in": "r²SCAN+rVV10", "starting_structure": "a measured one from the Crystallography Open Database"}, "values": {"band_gap_eV": 2.0, "gap_type": "indirect", "valence_top_at": "Γ", "conduction_bottom_at": "zone-boundary point k = (0, 1, 0)", "least_direct_gap_eV": 2.06, "least_direct_gap_at": "Γ", "band_gap_with_spin_orbit_eV": 1.78, "least_direct_gap_with_spin_orbit_eV": 1.84}, "ground_state": {"method": "r²SCAN+rVV10", "program": "our DFT code", "energy_above_hull_meV_per_atom": 0, "band_gap_eV": 1.63, "band_gap_with_spin_orbit_eV": 1.41, "magnetic_order_without_4f_moments": "none"}, "notes_on_the_results": {"notes": ["The gap with spin–orbit coupling is HSE06's, less the 0.22 eV that the coupling takes from the gap in VASP's r²SCAN on this structure. That is only an estimate, and may be too wide, since VASP's band edges weren't searched for. The least direct gap with it is estimated in the same way. The coupling can't be added in our DFT code, since our PAW files with 4f electrons in the core are only scalar-relativistic.", "The remaining notes are on the crystal's structure and ground state.", "The ground state's band edges weren't searched for again with spin–orbit coupling, so its gap with that may be too wide."]}, "run_times": {"this_property": ["Our DFT code, HSE06 single point with band energies (12 atoms, 24 k-points, bands at 3 k-points): 3.2 min on 16 vCPUs (AMD EPYC)."]}}